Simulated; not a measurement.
{"formula": "C14H14N4", "space_group": "P-1", "property": "band gap", "method": {"name": "HSE06, without phonons or spin–orbit coupling, but for the values that name the coupling", "program": "dft", "known_error": "In our tests on crystals of molecules or rare-gas atoms, HSE06's gap was 2 to 4.6 eV narrower than our G₀W₀'s and 3.8 narrower than one measured band gap, though 0.3 above one edge of absorption."}, "notes": ["HSE06's band edges were sought on its k-mesh, at points where the ground state's bands lie at or near their edges, and where its own levels pointed to a narrower gap. So a place that symmetry doesn't fix is usually taken from those bands, and is only rough.", "Coordinates of k are in the reciprocal axes of the conventional cell."], "values": {"band_gap_eV": 4.31, "gap_type": "indirect", "valence_top_at": "near k = (0.25, 0.33, −0.25)", "conduction_bottom_at": "zone-boundary point k = (0.5, 0, 0)", "least_direct_gap_eV": 4.38, "least_direct_gap_at": "zone-boundary point k = (−0.5, 0.5, 0.5)", "band_gap_with_spin_orbit_eV": 4.31}, "structure": {"cell": {"a": 5.901, "b": 6.817, "c": 7.754, "alpha": 100.88, "beta": 98.52, "gamma": 106.15}, "sites": [["C", "2i", 0.0058, 0.2663, 0.015], ["C", "2i", 0.0373, 0.1686, 0.7086], ["C", "2i", 0.1066, 0.3618, 0.2066], ["C", "2i", 0.1488, 0.2652, 0.8869], ["C", "2i", 0.2431, 0.8258, 0.0446], ["C", "2i", 0.3375, 0.9176, 0.2262], ["C", "2i", 0.4062, 0.5461, 0.4602], ["H", "2i", -0.0248, 0.3463, 0.2943], ["H", "2i", 0.1444, 0.1609, 0.6064], ["H", "2i", 0.2547, 0.5188, 0.5296], ["H", "2i", 0.3426, 0.3392, 0.925], ["H", "2i", 0.3614, 0.8226, 0.9501], ["H", "2i", 0.4895, 0.7164, 0.4835], ["H", "2i", 0.5311, 0.9892, 0.2772], ["N", "2i", 0.2016, 0.9233, 0.349], ["N", "2i", 0.3301, 0.4573, 0.2688]], "relaxed_in": "r²SCAN+rVV10", "starting_structure": "a measured one from the Crystallography Open Database"}, "ground_state": {"method": "r²SCAN+rVV10", "program": "dft", "energy_above_hull_meV_per_atom": 230, "band_gap_eV": 3.25, "magnetic_order": "none"}, "notes_on_the_results": {"notes": ["Spin–orbit coupling doesn't change the gap in r²SCAN on this structure, and so is taken not to change HSE06's."]}, "run_times": {"this_property": ["HSE06 single point with band energies (32 atoms, 24 k-points, bands at 6 k-points): 14 s on 16 vCPUs (AMD EPYC).", "r²SCAN single point, 2 runs (32 atoms): 5 s (36 k-points) and 11 s (140 k-points) on 16 vCPUs (AMD EPYC).", "r²SCAN single point with band energies, 3 runs (32 atoms, 36 k-points): from 6 s (bands at 15 k-points) to 9 s (bands at 155 k-points) on 16 vCPUs (AMD EPYC), summing to 23 s.", "r²SCAN+SOC single point with band energies (32 atoms, 36 k-points, with a search for the band edges over many further k-points): 15 s on 16 vCPUs (AMD EPYC).", "Together these used 18 vCPU-minutes.", "Of these, the runs added for a study of the band edges with spin–orbit coupling (methods run: r²SCAN, r²SCAN+SOC) used 14 vCPU-minutes.", "A calculation may also rest on runs that weren't added for it."]}}